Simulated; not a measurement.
{"formula": "MgCr2Se4", "space_group": "Fd-3m", "property": "surface energy and band edges", "of": {"face": "(1 1 0)", "terminations": ["half a plane of Se, with Cr at 0.19 Å beneath it as cut", "half a plane of Se, with MgCrSe2 at 1.71 Å beneath it as cut"]}, "method": {"name": "r²SCAN on a slab", "program": "dft"}, "notes": ["The cut leaves half of one plane on each side, and a face that ends in a whole plane can have very different values.", "The cut breaks 8.6 Cr–Se (2.55 Å) and 3.7 Mg–Se (2.55 Å) bonds per nm², for the two new faces together.", "The slab's two sides differ, so its energy and stress are their means, and any pair of numbers is in the order of the terminations.", "The slab is bare and stoichiometric. A learned potential (PET-OMat) chose its cut.", "The remaining notes are on the crystal's structure and ground state.", "r²SCAN can choose the wrong magnetic order, or give one to a crystal that really has none."], "caution": "Some of these results are doubtful; see the notes after them.", "values": {"mean_surface_energy_J_per_m2": null, "ionisation_energy_eV": null, "electron_affinity_eV": null}, "structure": {"origin_choice": 2, "cell": {"a": 10.717}, "sites": [["Mg", "8a", 0.125, 0.125, 0.125], ["Cr", "16d", 0.5, 0.5, 0.5], ["Se", "32e", 0.2623, 0.2623, 0.2623]], "relaxed_in": "r²SCAN", "starting_structure": "a calculated one from the Materials Project", "slab": {"atoms": 140, "thickness_A": 18.9, "surface_cell": {"a": 10.72, "b": 15.16, "gamma": 90.0}}}, "ground_state": {"method": "r²SCAN", "program": "dft", "energy_above_hull_meV_per_atom": 0, "magnetic_order": "ferromagnetic"}, "notes_on_the_results": {"notes": ["As cut, the slab has an electric field inside, from a polar cut or from charge that passes between its sides, and it wasn't relaxed. Another termination of this face needn't have one. Such a field tilts a slab's levels, and makes its energy depend on its thickness. So its figures are unreliable, and none is given as a value.", "The remaining notes are on the crystal's structure and ground state.", "Without a U, the gap in r²SCAN of a compound with moments on an open d shell can be several times too narrow."], "on_the_method": {"known_error": "None applies, since it gives no value."}}, "run_times": {"this_property": ["The learned potential PET-OMat, first guess at the structure, which DFT may not use (14 atoms): 9 s on 4 vCPUs (AMD EPYC).", "The learned potential PET-OMat, screening and relaxations of candidate slabs, 3 runs (at most 96 atoms): from 2.0 min (1 face) to 5.7 min (8 faces) on 16 vCPUs, summing to 9.6 min.", "r²SCAN single point, 24 runs (spin-polarised): from 14 s (28 atoms, 30 k-points) to 30 min (84 atoms, 32 k-points, cell with vacuum) on 16 vCPUs, summing to 1.9 h.", "r²SCAN single point, 6 runs (spin-polarised): from 29 s (14 atoms, 45 k-points) to 4.6 min (14 atoms, 832 k-points) on 4 vCPUs (Intel Xeon), summing to 9.2 min.", "r²SCAN single point (140 atoms, 24 k-points, spin-polarised, cell with vacuum): 25 min on 32 vCPUs (Intel Xeon).", "r²SCAN relaxation in a fixed cell (56 atoms, 6 k-points, spin-polarised, cell with vacuum, 8 steps): 10 s on one H100 GPU.", "r²SCAN relaxation in a fixed cell, 7 runs (spin-polarised, cell with vacuum): from 79 s (42 atoms, 6 k-points, 6 steps) to 7.9 min (84 atoms, 15 k-points, 6 steps) on 16 vCPUs (Intel Xeon), summing to 31 min.", "r²SCAN single point with band energies (84 atoms, 8 k-points, bands at 17 k-points, spin-polarised, cell with vacuum): 14 min on 16 vCPUs (Intel Xeon).", "r²SCAN single point with band energies (14 atoms, 3×3×3 k-mesh, bands at 1 k-point, spin-polarised): 11 s on 4 vCPUs (Intel Xeon).", "HSE06 single point with band energies, 2 runs (14 atoms, 3×3×3 k-mesh, bands at 2 k-points, spin-polarised): 36 to 46 s each on 16 vCPUs (Intel Xeon).", "PBEsol+U single point, 6 runs (14 atoms, 2×2×2 k-mesh, spin-polarised): 5 to 24 s each on 4 vCPUs, summing to 59 s.", "PBEsol+U search for the lowest filling of the orbitals (14 atoms, 2×2×2 k-mesh, spin-polarised, light settings): 3 s on 4 vCPUs (AMD EPYC 9R45).", "HSE06 single point, 3 runs (6 k-points, spin-polarised, cell with vacuum): from 16 min (42 atoms) to 32 min (56 atoms) on 16 vCPUs (Intel Xeon), summing to 70 min.", "Together these used 78 vCPU-hours and 10 s of an H100.", "These runs were for 6 cuts of its faces together."]}}